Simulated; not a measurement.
{"formula": "TeSeO", "space_group": "P2_1/m", "property": "Seebeck coefficient against doping and temperature", "of": {"carriers": "holes"}, "method": {"name": "Boltzmann equation at a constant relaxation time, on r²SCAN's bands with spin–orbit coupling and without rVV10", "program": "The DFT code and BoltzTraP2 26.3.1", "known_error": "In our only tests with gaps over 1 eV in r²SCAN, on three oxides and TiCoSb, whose gaps reach 2.2 eV, it fell short of all 14 measured coefficients, typically by a third."}, "notes": ["BoltzTraP2 interpolated the bands from 617 k-points that symmetry leaves distinct, and misses further points near the edges by about 1 meV.", "Each mass is that of one parabolic band with as many holes and the same conductivity or Seebeck coefficient.", "The values without an axis are for grains of all orientations side by side. In so low a symmetry the axes are the conductivity's principal ones, which are found anew at each doping and temperature.", "While one sign of carrier conducts, the coefficient depends on how the relaxation time changes with energy, and not on its length. The second set of values has scattering in proportion to the density of states, which in doped crystals missed measurements by more, nearly always falling short, and sometimes had the wrong sign.", "Doping only moves the Fermi level in the static crystal's bands, which is crude at 10²¹ per cm³. Phonon drag and polarons are left out, and whether the crystal can be so doped or so heated isn't calculated.", "The remaining notes are on the crystal's structure and ground state.", "The gap in r²SCAN+rVV10 is typically 20 to 30% too narrow, by our tests."], "caution": "Some of these results are doubtful; see the notes after them.", "values": {"net_doping_per_cm3": [1e+18, 1e+19, 1e+20, 1e+21], "seebeck_coefficient_microvolt_per_K": {"300 K": [521, 326, 153, 53], "600 K": [635, 437, 249, 112], "900 K": [711, 515, 322, 162]}, "seebeck_coefficient_with_scattering_by_density_of_states_microvolt_per_K": {"300 K": [449, 255, 87, 7], "600 K": [553, 356, 169, 32], "900 K": [614, 421, 228, 68]}, "seebeck_coefficient_by_axis_microvolt_per_K": {"best conducting": {"300 K": [510, 314, 137, 57], "600 K": [643, 446, 258, 120], "900 K": [722, 528, 335, 176]}, "second": {"300 K": [522, 327, 158, 56], "600 K": [613, 416, 227, 120], "900 K": [714, 517, 328, 164]}, "third": {"300 K": [536, 341, 167, 43], "600 K": [650, 453, 262, 90], "900 K": [694, 497, 299, 139]}}, "conductivity_over_relaxation_time_1e18_per_ohm_m_s": {"300 K": [0.034, 0.34, 3.0, 21], "600 K": [0.027, 0.27, 2.5, 20], "900 K": [0.022, 0.22, 2.1, 18]}, "conductivity_over_relaxation_time_by_axis_1e18_per_ohm_m_s": {"best conducting": {"300 K": [0.04, 0.4, 3.4, 24], "600 K": [0.029, 0.29, 2.7, 23], "900 K": [0.025, 0.25, 2.4, 21]}, "second": {"300 K": [0.035, 0.35, 3.1, 21], "600 K": [0.028, 0.28, 2.5, 20], "900 K": [0.021, 0.21, 2.1, 18]}, "third": {"300 K": [0.026, 0.26, 2.5, 17], "600 K": [0.024, 0.24, 2.3, 16], "900 K": [0.02, 0.2, 1.9, 14]}}, "undoped_seebeck_coefficient_microvolt_per_K": {"900 K": -544}, "undoped_seebeck_coefficient_with_scattering_by_density_of_states_microvolt_per_K": {"900 K": -704}, "undoped_seebeck_coefficient_by_axis_microvolt_per_K": {"best conducting": {"900 K": -740}, "second": {"900 K": -386}, "third": {"900 K": 462}}, "undoped_conductivity_over_relaxation_time_1e18_per_ohm_m_s": {"900 K": 0.0017}, "undoped_conductivity_over_relaxation_time_by_axis_1e18_per_ohm_m_s": {"best conducting": {"900 K": 0.0034}, "second": {"900 K": 0.0011}, "third": {"900 K": 0.00049}}, "undoped_carriers_of_each_sign_per_cm3": {"900 K": 1.6e+16}, "fermi_level_below_the_valence_band_top_eV": {"300 K": [-0.09, -0.03, 0.05, 0.21], "600 K": [-0.25, -0.13, 0.0, 0.19], "900 K": [-0.44, -0.26, -0.08, 0.15]}, "conductivity_mass_in_electron_masses": {"300 K": [0.83, 0.84, 0.93, 1.4], "600 K": [1.1, 1.1, 1.1, 1.4], "900 K": [1.3, 1.3, 1.3, 1.6]}, "seebeck_mass_in_electron_masses": {"300 K": [1.2, 1.2, 1.3, 1.8], "600 K": [1.5, 1.5, 1.6, 2.1], "900 K": [1.8, 1.8, 1.9, 2.3]}, "highest_power_factor_over_relaxation_time_1e10_W_per_m_K2_s": {"300 K": 7.2, "600 K": 25, "900 K": 47}, "doping_at_that_power_factor_per_cm3": {"300 K": 2e+20, "600 K": 1e+21, "900 K": 1e+21}, "seebeck_coefficient_at_that_power_factor_microvolt_per_K": {"300 K": 128, "600 K": 112, "900 K": 162}, "gap_of_these_bands_eV": 1.44}, "structure": {"cell": {"a": 4.264, "b": 3.704, "c": 7.868, "beta": 96.28}, "sites": [["Te", "2e", 0.0633, 0.25, 0.3232], ["Se", "2e", 0.2778, 0.25, 0.8499], ["O", "2e", 0.7828, 0.25, 0.4998]], "relaxed_in": "r²SCAN+rVV10", "starting_structure": "a calculated one from the Alexandria database"}, "ground_state": {"method": "r²SCAN+rVV10", "program": "dft", "energy_above_hull_meV_per_atom": 82, "magnetic_order": "none"}, "notes_on_the_results": {"notes": ["The bands have a gap of 1.44 eV, against a gap of 1.53 eV without spin–orbit coupling.", "Within 0.3 eV of their top, the valence bands have maxima at a point near k = (0.37, 0, −0.04) (2 valleys). Here k is in the reciprocal axes of the conventional cell. Valleys with a barrier of under 15 meV between them count as one.", "The undoped values hang on the gap, and the coefficient above all on the assumption that electrons and holes have the same relaxation time. At 900 K they hold only for a perfect crystal, since a real one's defects can outnumber so few carriers. At 300 and 600 K the gap is too wide for the sums to give them.", "The highest power factor is sought among the dopings of 10¹⁷ to 10²¹ per cm³ that give the coefficient the carriers' own sign, and leave the Fermi level within 0.5 eV of the gap. At 600 and 900 K it is still rising at one of those limits."]}, "run_times": {"this_property": ["r²SCAN single point, 2 runs (6 atoms): 6 s (72 k-points) and 9 s (320 k-points) on 4 vCPUs (AMD EPYC).", "r²SCAN single point with band energies, 5 runs (6 atoms, 72 k-points): from 6 s (bands at 40 k-points) to 17 s (bands at 155 k-points) on 4 vCPUs (AMD EPYC), summing to 44 s.", "r²SCAN+SOC single point with band energies, 3 runs (6 atoms, 72 k-points): from 13 s (bands at 95 k-points) to 25 s (bands at 257 k-points) on 16 vCPUs (AMD EPYC), summing to 61 s.", "BoltzTraP2, band interpolation and Boltzmann transport (6 atoms, 7 bands, 617 irreducible k-points): 8 s on 4 vCPUs (Intel Xeon).", "BoltzTraP2, band interpolation and search for valleys (6 atoms, 7 bands, 617 irreducible k-points): 6 s on 4 vCPUs (Intel Xeon).", "Together these used 21 vCPU-minutes."]}}